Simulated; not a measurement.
{"formula": "K4Na2Si6O15", "space_group": "C2/c", "property": "point defect", "of": {"defect": "Ba on K's site", "site": ["K", "8f", 0.0634, 0.1257, 0.1686]}, "method": {"name": "DD-RSH-CAM supercell at one k-point, with the atoms held where r²SCAN left them after a search in PBEsol, and corrected for its size", "program": "VASP 6.6.1, with our DFT code for the band gap and the permittivities, and pydefect 0.10.1 for the correction", "known_error": "Seventeen donors' levels were 0.19 eV from measured ones on average, but the six deeper than 0.1 eV were 0.4 off and the worst 1.7."}, "notes": ["Charges from +1 to −1 were calculated, in a supercell of 108 atoms whose images lie 10.5 Å apart. There, at one mean-value k-point, away from Γ, VASP relaxed eleven defect structures with PBEsol, and then, with r²SCAN, the best at each charge that the defect held. A relaxation stops, often at its first step in the second functional, once it is predicted to gain under 4 meV more in the first or 8 meV in the second, and that gain is counted. One that runs out of steps may have up to 50 meV left. The size correction (after Kumagai and Oba) uses a static permittivity of 5.1 to 6.9 by axis. Of two sites it is on the one that is lowest at a charge of +1, by 0.02 eV in PBEsol. Its other charges were started only there, and on another site its levels may differ.", "The remaining notes are on the crystal's structure and ground state.", "The gap in r²SCAN is typically 20 to 30% too narrow, by our tests."], "caution": "Some of these results are doubtful; see the notes after them.", "values": {"stable_charges": null, "transition_levels": null}, "structure": {"cell": {"a": 19.759, "b": 7.329, "c": 12.685, "beta": 117.91}, "sites": [["K", "8f", 0.0634, 0.1257, 0.1686], ["K", "8f", 0.2479, 0.3167, 0.1634], ["Na", "8f", 0.0813, 0.4121, 0.5904], ["Si", "8f", 0.0665, 0.2463, 0.887], ["Si", "8f", 0.1507, 0.1076, 0.5007], ["Si", "8f", 0.1746, 0.4531, 0.3856], ["O", "4e", 0, 0.7249, 0.25], ["O", "8f", 0.0422, 0.3157, 0.9815], ["O", "8f", 0.0867, 0.0254, 0.8961], ["O", "8f", 0.1321, 0.3089, 0.435], ["O", "8f", 0.1441, 0.1144, 0.6194], ["O", "8f", 0.1457, 0.3434, 0.9021], ["O", "8f", 0.1596, 0.4164, 0.2545], ["O", "8f", 0.234, 0.04, 0.5144]], "relaxed_in": "r²SCAN", "starting_structure": "a measured one from the Crystallography Open Database"}, "ground_state": {"method": "r²SCAN", "program": "our DFT code", "energy_above_hull_meV_per_atom": 4, "magnetic_order": "none"}, "notes_on_the_results": {"notes": ["VASP then ran DD-RSH-CAM on two of the defect's structures and on the perfect cell, with the atoms held. Those are the states that were stable in r²SCAN or might become so, and the hybrid hasn't tested any other charge. The valence-band top is the perfect cell's highest level, moved by r²SCAN's step from its k-point to the true top, and the gap of 9.0 eV is DD-RSH-CAM's by our DFT code. DD-RSH-CAM's share of exact exchange falls from 100% at short range to 44% at long range, which is the inverse of the crystal's electronic permittivity, and is half way between at 0.4 Å.", "Its levels in DD-RSH-CAM aren't settled, since at a charge of 0 a carrier has a wide orbital, which in so small a cell gains up to 0.6 eV too much by exchange with itself.", "Counting from the valence-band top, the study from r²SCAN's energies, in HSE06's gap of 6.0 eV, has (+1/0) shallow, about 0.21 eV from the conduction-band bottom by a hydrogen-like model.", "These further numbers aren't settled. By DD-RSH-CAM's own states, at +1 and 0, (+1/0) lies 0.62 eV below the conduction-band bottom. The energy of so spread an electron depends on the cell. At its one k-point, the perfect crystal's lowest empty level lies 0.36 eV above the conduction-band bottom, and the electron gains up to 0.65 eV by exchange with itself."]}, "run_times": {"this_property": ["Our DFT code, r²SCAN DFPT permittivity and Born charges with their ground state (54 atoms, 16 k-points, further k-points of its own for the field's response): 54 s on 16 vCPUs (Intel Xeon).", "Our DFT code, RPA@r²SCAN dielectric matrix at one q-point with its ground state (54 atoms, 3 k-points, 3,386 empty bands, 100 eV screening cutoff): 7.5 min on 16 vCPUs (Intel Xeon).", "Our DFT code, DD-RSH-CAM single point (54 atoms, 12 k-points): 9.8 min on 32 vCPUs (Intel Xeon).", "Our DFT code, DD-RSH-CAM's screened stand-in single point with band energies (54 atoms, 12 k-points, bands at 2 k-points): 4.7 min on 32 vCPUs (Intel Xeon).", "Our DFT code, r²SCAN single point (54 atoms, 16 k-points): 23 s on 4 vCPUs (AMD EPYC).", "Our DFT code, HSE06 single point with band energies (54 atoms, 12 k-points, bands at 2 k-points): 6.3 min on 32 vCPUs (Intel Xeon).", "Our DFT code, r²SCAN single point with band energies (54 atoms, 30 k-points, bands at 4 k-points): 27 s on 4 vCPUs (Intel Xeon 6975P-C).", "Our DFT code, r²SCAN DFPT Γ-point phonons, permittivity and Born charges with their ground state (54 atoms, 16 k-points, further k-points of its own for the field's response): 2.1 min on 16 vCPUs (AMD EPYC).", "pydefect, finite-size charge corrections, 12 runs: 2 to 4 s each on 4 vCPUs (AMD EPYC), summing to 31 s.", "Its runs, timed or not, include those on the perfect crystal, and the semilocal search for the defect's structures."]}}